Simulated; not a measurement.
{"formula": "Cu2ZnSiSe4", "space_group": "I-42m", "property": "orbital make-up of the electronic states", "method": {"name": "r²SCAN, with Löwdin's projections of the states", "program": "our DFT code", "known_error": "In our tests on 61 crystals, our DFT code and VASP agreed within 0.05 eV on a centre and 1 point on a share nine times in ten, but another choice of orbitals often changes a share by 10 to 60% of itself, and typically moves a centre by 0.1 eV, or by 0.3 for an early metal's d and 0.7 for a metal's p."}, "notes": ["Our DFT code projects the states on free atoms' orbitals, made orthogonal by Löwdin's method, and our own script averages over energy, so counts and shares are approximate.", "A shell's centre is the mean energy of the middle 80% of its filled states, over all its element's atoms, and its marks are the means around their 10% and 90% points. Its count includes its share of the bonds, so a formally empty shell has one too.", "In our tests against measurement (in arXiv:1505.05245 and arXiv:2007.11150), r²SCAN put the d states of Zn and Cd 1.6 to 3.2 eV too high.", "Energies are from the valence-band top, and states are counted down to −12 eV, or −17 for Zn 3d, Si 3p and Se 4p. A shell may have gaps between its marks, so its centre is a mean and needn't be a level. Weight in a distant band can pull a mark far out, and the centre too.", "The shares of the highest filled and the lowest empty state are means over any states that are degenerate with them. Those within 0.3 eV can differ, since a flatter band nearby can outweigh that state.", "These states are calculated without spin–orbit coupling, which would split Se 4p.", "The remaining notes are on the crystal's structure and ground state.", "r²SCAN puts Cu's and Ag's filled d levels too high, so such a compound's gap is typically 0.6 to 1.1 eV too narrow, and can close."], "caution": "Some of these results are doubtful; see the notes after them.", "structure": {"cell": {"a": 5.521, "c": 11.083}, "sites": [["Cu", "4d", 0, 0.5, 0.25], ["Zn", "2a", 0, 0, 0], ["Si", "2b", 0, 0, 0.5], ["Se", "8i", 0.2367, 0.2367, 0.3748]], "relaxed_in": "r²SCAN", "starting_structure": "a calculated one from the Materials Project"}, "values": {"filled_shells": {"Cu 3d": {"electrons_per_atom": 9.8, "centre_eV": -1.92, "lower_mark_eV": -3.7, "upper_mark_eV": -0.8}, "Zn 3d": {"electrons_per_atom": 10.0, "centre_eV": -7.55, "lower_mark_eV": -7.7, "upper_mark_eV": -7.2}, "Si 3p": {"electrons_per_atom": 2.2, "centre_eV": null, "lower_mark_eV": null, "upper_mark_eV": -2.6}, "Se 4p": {"electrons_per_atom": 4.8, "centre_eV": -3.98, "lower_mark_eV": -6.6, "upper_mark_eV": -1.0}}, "shares_within_0.3_eV_of_the_valence_band_top_percent": {"Se 4p": 49, "Cu 3d": 46, "Si 3p": 1, "the rest": 3}, "shares_within_0.3_eV_of_the_conduction_band_bottom_percent": {"Se 4p": 22, "Cu 3d": 4, "the rest": 73}, "shares_of_the_highest_filled_state_percent": {"Se 4p": 53, "Cu 3d": 44, "the rest": 2}, "shares_of_the_lowest_empty_state_percent": {"Se 4p": 14, "Cu 3d": 3, "the rest": 82}}, "ground_state": {"method": "r²SCAN", "program": "our DFT code", "energy_above_hull_meV_per_atom": 6, "magnetic_order": "none"}, "notes_on_the_results": {"notes": ["Part of Si 3p lies far down, among the s bands, which pull its lower mark down to −14.2 eV, and can pull its centre too, which comes out at −6.93 eV, so neither is given as a value.", "The rest of the states lies in shells that aren't named, such as most elements' outer s, or in no orbital, as between the atoms. At the conduction-band bottom it is so large that the named shells are a poor description. Most metals' empty p shells aren't projected on, so their neighbours' counts and shares take in part of that weight.", "The remaining notes are on the crystal's structure and ground state.", "Another structure of this formula, one from the Materials Project in space group I-4, lies 6 meV per atom below the crystal."]}, "run_times": {"this_property": ["Our DFT code, r²SCAN single point with density of states (8 atoms, 6×6×6 k-mesh, 11×11×11 k-mesh for the density of states): 16 s on 16 vCPUs (AMD EPYC)."]}}